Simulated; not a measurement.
{"formula": "Al5As3S3", "space_group": "Pmm2", "property": "point defect", "of": {"defect": "N on S's site", "site": ["S", "2h", 0.5, 0.3367, 0.2687]}, "method": {"name": "r²SCAN supercell at one k-point, searched from several starting structures in PBEsol, corrected for its size, and set against HSE06's band edges", "program": "VASP 6.6.1, with our DFT code for the band edges and the permittivity, and pydefect 0.10.1 for the correction", "known_error": "Twenty-four acceptors' levels were 0.26 eV from measured ones on average, and mostly too deep, and localised holes were up to 0.8 eV too deep; formation energies were 0.5 eV off for Schottky and Frenkel pairs, nearly all in halides, and a like calculation of neutral oxygen vacancies was 0.8 eV off."}, "notes": ["Charges from +1 to −1 were calculated, in a supercell of 55 atoms whose images lie 9.6 Å apart. There, at one mean-value k-point, away from Γ, VASP relaxed eleven defect structures with PBEsol, and then, with r²SCAN, the best at each charge that the defect held. A relaxation stops, often at its first step in the second functional, once it is predicted to gain under 4 meV more in the first or 8 meV in the second, and that gain is counted. One that runs out of steps may have up to 50 meV left. The size correction (after Kumagai and Oba) uses a static permittivity of 8.0 to 9.6 by axis. Of two sites it is on the one that is lowest at a charge of −1, by 1.41 eV in PBEsol. Its other charges were started only there, and on another site its levels may differ.", "N₂ is taken as no richer than at 1000 K and 1 bar, and all else is at 0 K.", "Only the nearest neighbours are listed, so longer bonds may be left out.", "The remaining notes are on the crystal's structure and ground state.", "The gap in r²SCAN is typically 20 to 30% too narrow, by our tests."], "caution": "Some of these results are doubtful; see the notes after them.", "structure": {"cell": {"a": 3.878, "b": 11.617, "c": 5.583}, "sites": [["Al", "1a", 0, 0, 0], ["Al", "2g", 0, 0.3462, 0.0311], ["Al", "2h", 0.5, 0.1755, 0.5045], ["As", "1c", 0.5, 0, 0.2621], ["As", "2g", 0, 0.178, 0.7641], ["S", "1b", 0, 0.5, 0.8066], ["S", "2h", 0.5, 0.3367, 0.2687]], "relaxed_in": "r²SCAN", "starting_structure": "a calculated one, made by putting other elements into a structure from the Materials Project or the Crystallography Open Database and relaxing it with the learned potential PET-OMat"}, "values": {"host_band_gap_eV": 2.31, "stable_charges": [0, -1], "further_charges_may_be_stable": true, "transition_levels": [{"charges": "0/-1", "above_valence_band_eV": 0.64, "below_conduction_band_eV": 1.67, "kind": "hole localised at the defect"}], "formation_energy_with_fermi_level_at_valence_band_top_eV": {"0": 2.18, "-1": 2.82}, "formation_energy_with_fermi_level_in_mid_gap_eV": 1.67, "growth_for_these_energies": {"favours_the_defect": "most", "chemical_potentials_from_elements_at_0_K_eV": {"N": -2.01, "S": -1.24}, "in_equilibrium_with": ["the phases into which the crystal would decompose, in its place", "elemental As", "solid AlAs from the Materials Project", "solid Al₂S₃ from the Materials Project", "solid AlN from the Materials Project"]}, "unpaired_electrons": {"0": 1, "-1": 0}, "capture_of_a_carrier": {"charge_before": 0, "captures": "electron", "zero_phonon_line_eV": 1.67, "relaxation_energy_eV": 0.76, "mean_phonon_energy_meV": 39, "huang_rhys_factor": 19.8, "classical_barrier_to_nonradiative_capture_eV": 0.27, "emission_peak_if_radiative_eV": 0.9, "emission_width_at_300_K_eV": 0.51}}, "ground_state": {"method": "r²SCAN", "program": "our DFT code", "energy_above_hull_meV_per_atom": 25, "magnetic_order": "none"}, "notes_on_the_results": {"notes": ["Aligned by the mean electrostatic potential, HSE06's valence-band top lies 0.27 eV below r²SCAN's, and its conduction-band bottom 0.07 eV above r²SCAN's, whose gap is 1.97 eV with the supercell's settings. Unless it is said below, a deep level stays put while those edges move, so its depth changes by that edge's shift.", "At the level (0/−1) the hole is localised on a pair of S that were 3.75 Å apart. Its energy is taken from the orbital that it empties, in the distorted cell with that orbital filled, since r²SCAN would spread it out, and moves with the valence-band top from r²SCAN to HSE06. It isn't known whether the defect can turn positive, since no starting structure put a second hole into the first one's distortion.", "At a charge of −1, it has 3 Al at 1.84 Å, where S had 3 Al at 2.29 to 2.35 Å, and lies 0.5 Å off the site. At a charge of 0 the defect has the localised hole. It is shared by two S, which close from 3.75 to 3.03 Å and hold 45% of its orbital each.", "These energies put the crystal 25 meV per atom above its competing phases of other formulas, which is within the functional's error, so it is taken as level with them, which narrows the chemical potentials' range or fixes them.", "At a charge of 0 the defect can capture an electron from the conduction-band bottom, which frees 1.67 eV. The atoms then move, by 3.6 amu^½ Å in mass-weighted distance, and give 0.76 eV to phonons, so the emission peaks at 0.90 eV. Of that relaxation, 0.10 eV is the correction for the cell's size, mostly for the ions' polarisation beyond it. The motion and its forces are only those within the cell. By the forces that set off that motion, the phonons' mean energy is 39 meV, and so the Huang–Rhys factor is 20. That makes the band 0.41 eV wide at half its height in the cold, and 0.51 eV at 300 K. The two states' parabolas cross 0.27 eV up, which is the classical barrier to capture without light. Any error in HSE06's gap passes into these energies. Stiff modes rule the phonons' mean energy, so the Huang–Rhys factor is a lower bound. In our tests in GaN, this method's emission peaks were 0.15 to 0.9 eV too low.", "With the Fermi level at the valence-band top, the formation energy is 5.82 eV at a charge of +1. By these runs that charge is never stable, and in a larger cell the defect may not keep it."]}, "run_times": {"this_property": ["Our DFT code, r²SCAN single point (11 atoms, 32 k-points): 7 s on 4 vCPUs (AMD EPYC).", "Our DFT code, HSE06 single point with band energies (11 atoms, 32 k-points, bands at 4 k-points): 83 s on 16 vCPUs (AMD EPYC).", "Our DFT code, r²SCAN single point with band energies (11 atoms, 72 k-points, bands at 4 k-points): 14 s on 4 vCPUs (AMD EPYC).", "Our DFT code, r²SCAN DFPT Γ-point phonons, permittivity and Born charges with their ground state (11 atoms, 64 k-points, further k-points of its own for the field's response): 47 s on 16 vCPUs (AMD EPYC).", "pydefect, finite-size charge corrections, 15 runs: 2 to 4 s each on 4 vCPUs, summing to 37 s.", "Its runs, timed or not, include those on the perfect crystal, and any on an element, but not those behind its hull of competing phases."]}}